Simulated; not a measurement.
{"subject": "Segregation of Si in place of Co to the Σ9 (221)[1-10] symmetric tilt boundary of CoSi2 (fluorite)", "series": ["Guests in place of Co at the Σ9 (221)[1-10] symmetric tilt boundary of CoSi2 (fluorite), in which the guest changes", "Si in place of Co at the grain boundaries of CoSi2 (fluorite), in which the boundary changes"], "method": "Plane-wave PAW r²SCAN, at a cutoff of 510 eV, with no spin–orbit coupling, zero-point energy or entropy. The periodic cell has 252 sites and one guest for every 1.27 nm² of the boundary, 11.3 Å from its images. Its size is fixed, and its second boundary, whose atoms are held, is 12.5 Å away. The learned potential PET-MAD proposed forms at the boundary from 35 starts. r²SCAN relaxed 4 of those forms, mostly the likeliest to be lowest. The perfect crystal, in a cell of 96 sites, was searched likewise. A guest beside a vacancy wasn't tried, and a large one may lie lower there. Relaxations ran to 0.015 eV/Å, looser than the program's default, on 4 k-points with a Gaussian smearing of 0.25 eV. Each energy is a single point on 20 k-points, at a smearing of 0.15 eV, with a search for lower electronic states, extrapolated to no smearing. In those the program solves a few k-points and interpolates to the rest, which isn't its default, and the search's trials take a coarser mesh. The other cells' meshes are about as dense. The other methods are such single points on r²SCAN's lowest structures, scaled to their own volume of CoSi2: PBEsol (390 eV, lengths × 0.9993) and RPBE (390 eV, lengths × 1.0144). Neighbours are an element's atoms up to 1.25 times as far as its nearest. A segregation energy is a form's energy less that of the guest's lowest form in the perfect crystal, so a negative one means that the boundary binds it. Whether the guest would dissolve or precipitate isn't tested.", "known_errors": "In our tests on 6 cases in conducting compounds, twice the area moved the lowest segregation energy by 0.03 eV on average (3% of the mean size, and at most 0.05 eV), and the change in the work of separation by 0.02 eV on average (2% of the mean size, and at most 0.03 eV). Harder searches on other potentials found a form over 0.05 eV lower, in the bulk or at the boundary, in 1 of 20 random cases, and on the faces in 1 of 20. The wider cells were of NiAl, RuAl and TiN, the searches were in those, ZrN and TaN, and neither had a silicide or an antisite. ", "lab_check": "Too few measurements could be compared to pass or fail our segregation energies in conducting compounds. Against the only one, a loosely measured free energy in NiAl, r²SCAN bound the guest too strongly, by 438% of the measured size.", "clean_boundary": {"method": "r²SCAN", "crystal": "fluorite", "sigma": 9, "disorientation_deg": 38.94, "energy_J_m2": 0.974, "excess_volume_A": 0.09, "work_of_separation_J_m2": 2.75, "roomiest_hole_radius_A": 2.41, "roomiest_hole_radius_in_the_bulk_A": 2.3, "repeat_in_coincidence_cells": 1, "found_by": "A search of 718 trials on interatomic potentials, ranked by the learned PET-MAD, varied the grains' slide, the boundary's number of atoms and its repeat, at the crystal's composition. r²SCAN relaxed the lowest candidates, and this is the lowest of those that ended soundly, or the simplest that ties with it. Another form lies within 3% of its energy."}, "in_the_perfect_crystal": [{"form": "in place of Co", "r²SCAN": {"site_without_the_guest": {"neighbours": "8 Si at a mean 2.30 Å", "Voronoi_volume_A3": 10.6}, "guest_to_neighbours_A": {"Si": [2.45, 2.45, 2.45, 2.45, 2.45, 2.45, 2.45, 2.45]}, "guest_Voronoi_volume_A3": 12.7, "largest_move_of_the_host_A": 0.15, "guest_Bader_charge_e": -0.8}}], "at_the_boundary": [{"form": "in place of Co, 2.1 Å from the plane (the roomiest site)", "such_places_per_nm2": 4.72, "r²SCAN": {"site_without_the_guest": {"neighbours": "7 Si at a mean 2.33 Å and 1 Co at a mean 2.78 Å", "Voronoi_volume_A3": 12.0}, "guest_off_that_site_A": 0.42, "guest_to_neighbours_A": {"Co": [2.35], "Si": [2.36, 2.36, 2.37, 2.59, 2.59, 2.71, 2.79, 2.8, 2.95]}, "guest_Voronoi_volume_A3": 13.8, "largest_move_of_the_host_A": 0.23, "guest_Bader_charge_e": -0.22, "segregation_energy_eV": -0.22}}, {"form": "in place of Co, 0.6 Å from the plane", "such_places_per_nm2": 4.72, "r²SCAN": {"site_without_the_guest": {"neighbours": "7 Si at a mean 2.25 Å and 1 Co at a mean 2.78 Å", "Voronoi_volume_A3": 10.7}, "guest_off_that_site_A": 0.36, "guest_to_neighbours_A": {"Si": [2.27, 2.38, 2.4, 2.4, 2.55, 2.58, 2.59], "Co": [2.49]}, "guest_Voronoi_volume_A3": 13.1, "largest_move_of_the_host_A": 0.35, "guest_Bader_charge_e": -0.6, "segregation_energy_eV": -0.01}}, {"form": "in place of Co, 1.4 Å from the plane", "such_places_per_nm2": 4.72, "r²SCAN": {"site_without_the_guest": {"neighbours": "8 Si at a mean 2.31 Å", "Voronoi_volume_A3": 10.7}, "guest_to_neighbours_A": {"Si": [2.35, 2.35, 2.35, 2.45, 2.45, 2.5, 2.53, 2.66]}, "guest_Voronoi_volume_A3": 13.0, "largest_move_of_the_host_A": 0.25, "guest_Bader_charge_e": -0.77, "segregation_energy_eV": 0.33}}, {"form": "in place of Co, 3.1 Å from the plane (the tightest site)", "such_places_per_nm2": 4.72, "r²SCAN": {"site_without_the_guest": {"neighbours": "8 Si at a mean 2.30 Å", "Voronoi_volume_A3": 10.5}, "guest_to_neighbours_A": {"Si": [2.35, 2.4, 2.4, 2.46, 2.46, 2.47, 2.5, 2.55]}, "guest_Voronoi_volume_A3": 12.8, "largest_move_of_the_host_A": 0.27, "guest_Bader_charge_e": -0.64, "segregation_energy_eV": 0.42}}], "lowest_form": {"segregation_energy_eV": {"r²SCAN": -0.22, "PBEsol": -0.31, "RPBE": -0.21}, "agreement": "The methods agree on the sign. In r²SCAN, PBEsol and RPBE the boundary binds the guest. They span 0.10 eV, or 32% of the largest."}, "cohesion": {"method": "The cell is parted at the weakest cut that was found for the clean boundary (others may be as weak) by 13 Å of vacuum, with a dipole correction, and relaxed. The change in the work of separation is the guest's energy on the faces less that in its lowest form at the boundary (Rice and Wang's measure), so a positive one strengthens it and a negative one embrittles it. This is ideal brittle parting, with no plasticity, and it matters only as far as the guest gathers there. r²SCAN relaxed 2 of the potential's forms on the faces.", "lab_check": "Too few measurements could be compared to pass or fail our changes to cohesion in conducting compounds. r²SCAN had the right sign for 0 of 2 guests that mechanical tests find to strengthen NiAl's boundaries, or for 2 of 2 with the guest left where the cut finds it. No other compound was checked.", "with_the_guest_in_its_lowest_form_on_or_just_under_either_face": {"form": "in place of Co, in the outermost plane of a face that ends in Co and Si", "r²SCAN": {"site_without_the_guest": {"neighbours": "6 Si at a mean 2.29 Å"}, "guest_off_that_site_A": 0.34, "guest_to_neighbours_A": {"Si": [2.46, 2.46, 2.47, 2.47, 2.58, 2.58]}, "largest_move_of_the_host_A": 0.21, "guest_Bader_charge_e": -0.34, "change_in_work_function_eV": -0.02, "segregation_energy_eV": -1.43}, "change_in_work_of_separation_eV_per_guest": {"r²SCAN": -1.21, "PBEsol": -1.16, "RPBE": -1.08}, "at_this_coverage": {"r²SCAN": {"J_m2": -0.15, "percent_of_the_clean_work": -5.5}}, "agreement": "The methods agree on the sign. In r²SCAN, PBEsol and RPBE it lowers the work of separation of the boundary. They span 0.13 eV, or 11% of the largest."}, "with_the_guest_left_where_that_cut_finds_it": {"form": "in place of Co, 1.6 Å beneath the outermost plane of a face that ends in Co and Si, though open to the vacuum", "r²SCAN": {"site_without_the_guest": {"neighbours": "7 Si at a mean 2.29 Å"}, "guest_off_that_site_A": 0.52, "guest_to_neighbours_A": {"Si": [2.39, 2.39, 2.39, 2.56, 2.59, 2.6, 2.8]}, "largest_move_of_the_host_A": 0.31, "guest_Bader_charge_e": -0.4, "change_in_work_function_eV": -0.05, "segregation_energy_eV": -1.11}, "change_in_work_of_separation_eV_per_guest": {"r²SCAN": -0.89, "PBEsol": -0.81, "RPBE": -0.8}, "at_this_coverage": {"r²SCAN": {"J_m2": -0.11, "percent_of_the_clean_work": -4.1}}, "agreement": "The methods agree on the sign. In r²SCAN, PBEsol and RPBE it lowers the work of this parting, which isn't the easiest. They span 0.09 eV, or 10% of the largest."}}, "structure": {"about": "The lowest form at the boundary, relaxed in r²SCAN, in Å, from the guest outwards. The boundary is normal to z.", "cell": [[11.276, 0.0, 0.0], [0.0, 11.276, 0.0], [0.0, 0.0, 24.979]], "atoms": "Si 0.00 0.00 0.00; Co 0.00 0.67 2.25; Si 1.99 -1.24 -0.26; Si -2.00 -1.23 -0.26; Si 0.00 2.25 0.77; Si 1.92 1.38 -1.04; Si -1.93 1.38 -1.04; Si 0.00 -1.90 -1.93; Si -1.89 -0.55 1.98; Si 1.90 -0.55 1.98; Si 0.00 0.72 -2.86; Si -1.91 1.99 2.51; Si 1.91 1.99 2.51; Co -1.88 3.23 0.33; Co 1.88 3.23 0.33; Si 0.00 -1.20 3.59; Co 3.76 0.10 -0.50; Co -3.76 0.10 -0.50; Co 1.87 -3.06 -1.41; Co -1.87 -3.06 -1.41; Co 1.86 1.92 -3.19; Co -1.87 1.92 -3.19; Si 1.88 -3.61 0.90; Si -1.88 -3.61 0.90; Co -0.01 -1.19 -4.04; Si -3.77 2.08 0.63; Si 3.77 2.08 0.63; Co -1.88 -2.45 3.11; Co 1.88 -2.45 3.11; Co -3.76 0.66 2.28; Co 3.76 0.66 2.28; Si 0.00 -4.34 -1.05; Si 0.00 4.50 -0.20; Si 0.00 -3.58 2.80; Si 3.78 -1.82 -1.91; Si -3.78 -1.82 -1.91; Si 0.00 1.27 4.45; Si 1.88 3.85 -1.93; Si -1.88 3.85 -1.93; Si 3.77 0.68 -2.77; Si -3.77 0.69 -2.77; Si 1.89 -2.48 -3.68; Si -1.90 -2.48 -3.68; Si 0.00 3.22 -3.73; Si 1.89 0.05 -4.56; Si -1.90 0.05 -4.55; Co 0.00 -4.93 1.10; Si -3.77 -1.21 3.59; Si 3.77 -1.20 3.58; Co 0.00 5.07 -2.38; Co 3.75 -1.20 -4.09; Si 1.88 5.16 1.46; Si -1.88 5.16 1.46; Co -3.76 -1.20 -4.09; Co 1.88 2.52 4.79; Co -1.88 2.52 4.79; Si 5.64 -1.17 -0.32; Co 0.00 -0.60 5.78; Si 3.76 -4.32 -1.06; Si -3.76 -4.32 -1.05; Si -3.76 4.47 -0.18; Si 3.76 4.47 -0.18; Si -3.76 -3.58 2.79; Si 5.64 1.37 -1.04; Si 3.76 -3.58 2.79; Si 1.88 -1.83 5.34; Si -1.88 -1.83 5.34; Si -3.76 1.27 4.44; Si 3.76 1.27 4.44; Si -5.64 -0.53 1.94; Si 1.88 -4.94 -2.81; Si -1.88 -4.94 -2.81; Si -1.88 4.39 3.68; Si 1.88 4.39 3.68; Si 3.75 3.19 -3.70; Si -3.76 3.19 -3.70; Si -0.01 -3.05 -5.44; Si 1.87 2.57 -5.42; Si -1.89 2.57 -5.42; Co 3.75 -4.93 1.09; Co -3.76 -4.93 1.09; Si -0.01 -0.58 -6.30; Si -5.64 1.99 2.50; Si 1.88 -4.34 4.43; Si -1.88 -4.34 4.43; Si 0.00 3.78 5.27; Si 1.88 0.66 6.20; Si -1.88 0.66 6.20; Co -5.64 3.25 0.36; Co 5.64 -3.07 -1.41; Si 5.64 -3.59 0.88; Co 3.76 5.07 -2.38; Co -3.76 5.08 -2.38; Co 5.64 1.95 -3.22; Co 0.00 -5.63 3.79; Co -5.64 -2.44 3.08; Co 1.87 -4.33 -5.04; Co -1.88 -4.33 -5.04; Co 3.76 -0.60 5.77; Co -3.76 -0.60 5.77; Co 1.87 0.68 -6.73; Co -1.89 0.68 -6.73; Co -0.01 3.83 -5.93; Si 5.64 3.84 -1.92; Si 5.63 -2.47 -3.68; Si 0.00 -5.58 -4.59; Si 5.63 0.06 -4.54; Si 3.75 -3.06 -5.45; Si -3.77 -3.06 -5.45; Si 3.75 -0.58 -6.31; Si -3.77 -0.58 -6.31; Si -0.01 1.91 -7.20; Si 3.76 3.78 5.26; Si -3.76 3.78 5.26; Si 0.00 -2.49 7.09; Co -3.76 -5.63 3.79; Co 3.76 -5.63 3.79; Si 5.64 5.18 1.46; Co 1.88 -3.76 6.59; Co -1.88 -3.76 6.59; Co -5.64 2.52 4.79; Si 0.00 -5.00 6.11; Si 1.88 3.14 7.04; Si -1.88 3.14 7.04; Si 0.00 0.04 7.97; Si -5.64 -1.84 5.33; Co 3.75 3.83 -5.92; Co -3.76 3.83 -5.92; Si 5.64 -4.94 -2.81; Si -5.64 4.38 3.67; Co -0.01 -2.45 -7.68; Si 3.75 -5.58 -4.58; Si -3.76 -5.58 -4.58; Si 5.63 2.57 -5.43; Si 3.75 1.91 -7.19; Si -3.77 1.91 -7.19; Si 1.87 -3.72 -7.23; Si -1.89 -3.72 -7.23; Si 1.87 -1.20 -8.06; Si -1.89 -1.20 -8.06; Si -5.64 -4.33 4.42; Si 1.87 5.08 -6.40; Si -1.88 5.08 -6.40; Si 3.76 -2.49 7.09; Si -3.76 -2.49 7.09; Si 5.64 0.66 6.20; Co 0.00 4.40 7.45; Co 5.63 -4.33 -5.04; Co 1.88 1.29 8.42; Co -1.89 1.29 8.42; Si 3.76 -5.00 6.11; Si -3.76 -5.00 6.11; Co 5.63 0.68 -6.73; Si 3.76 0.04 7.96; Si -3.76 0.04 7.96; Co 3.75 -2.45 -7.70; Co -3.77 -2.45 -7.69; Si -0.01 2.56 8.83; Si 1.87 1.27 -8.93; Si -0.01 4.40 -8.09; Si -1.89 1.27 -8.93; Co 3.75 4.40 7.45; Co -3.76 4.40 7.45; Co 5.64 -3.75 6.58; Co -0.01 -1.83 9.30; Si 1.87 -3.09 8.80; Si -1.89 -3.09 8.80; Si 5.63 3.14 7.04; Co -0.01 2.50 -9.45; Si -0.01 -4.33 -8.81; Si 5.63 -3.72 -7.23; Si 1.87 -5.62 7.92; Si -1.88 -5.62 7.92; Si 5.63 -1.20 -8.06; Si 5.63 5.07 -6.39; Si 3.75 2.56 8.83; Si -3.77 2.56 8.83; Si 3.75 4.39 -8.09; Si -3.77 4.39 -8.09; Si 1.87 -0.58 9.77; Si -1.89 -0.58 9.77; Si -0.01 -1.93 -9.99; Co 3.75 -1.83 9.30; Co -3.77 -1.83 9.30; Co 5.63 1.29 8.42; Co 1.87 -0.60 -10.21; Co -1.89 -0.60 -10.21; Co 3.75 2.50 -9.45; Co -3.77 2.50 -9.45; Si 3.75 -4.33 -8.81; Co 1.87 -5.58 -8.70; Si -3.77 -4.33 -8.81; Co -1.89 -5.58 -8.70; Si 1.87 3.65 -9.73; Si -1.89 3.65 -9.73; Si -0.01 0.57 -10.56; Si 5.63 1.27 -8.93; Si 3.75 -1.93 -9.99; Si -3.77 -1.93 -9.99; Si 5.63 -3.09 8.80; Si -0.01 5.04 9.67; Si 1.87 1.91 10.60; Si -1.89 1.91 10.60; Si -0.01 -3.74 10.57; Si 3.75 0.57 -10.56; Si 5.63 -5.62 7.92; Si -3.77 0.57 -10.56; Si 5.63 -0.58 9.77; Co 1.87 -4.97 10.11; Co -1.89 -4.97 10.11; Co -0.01 3.18 11.07; Si -0.01 -1.25 11.46; Si 3.75 5.04 9.67; Si -3.77 5.04 9.67; Co 5.63 -0.60 -10.21; Co 5.63 -5.59 -8.70; Si 5.63 3.65 -9.73; Si 3.75 -3.74 10.57; Si -3.77 -3.74 10.56; Co 3.75 3.18 11.07; Co -3.77 3.18 11.07; Si 3.75 -1.25 11.46; Si -3.77 -1.25 11.46; Si -0.01 -5.07 -11.04; Si 5.63 1.91 10.60; Si 1.87 -1.99 -11.88; Si -1.89 -1.99 -11.88; Si -0.01 3.70 -11.62; Co 1.87 0.05 12.07; Co -1.89 0.05 12.07; Si -0.01 1.31 12.18; Si 1.87 4.42 11.43; Si -1.89 4.42 11.43; Co -0.01 -3.13 -12.16; Co 5.63 -4.97 10.11; Co 1.87 5.03 -11.40; Co -1.89 5.03 -11.40; Si 3.75 -5.07 -11.04; Si -3.77 -5.07 -11.04; Si 3.75 3.70 -11.62; Si -3.77 3.70 -11.62; Si 3.75 1.31 12.18; Si -3.77 1.31 12.18; Co 3.75 -3.13 -12.16; Co -3.77 -3.13 -12.16; Si 1.87 -4.37 12.30; Si -1.89 -4.37 12.30; Si 5.63 -1.99 -11.88; Co 5.63 0.05 12.08; Si 5.63 4.42 11.43; Co 5.63 5.03 -11.40; Si 5.63 -4.37 12.30"}, "run_times": ["relaxations with the learned potential PET-MAD, which propose the guest's sites, 3 runs (96 to 252 atoms): 59 to 635 s each on 16 vCPUs (AMD EPYC).", "r²SCAN relaxation, 2 runs (96 atoms): 70 to 86 s each on 8 vCPUs (AMD EPYC).", "r²SCAN single point, with a search for lower electronic states, in the DFT code, 2 runs (96 atoms): 462 to 477 s each on 8 vCPUs (AMD EPYC).", "PBEsol stresses of the perfect crystal, for its lattice, in the DFT code (3 atoms): 6 s on 16 vCPUs (AMD EPYC).", "PBEsol single point, with a search for lower electronic states, in the DFT code, 2 runs (96 atoms): 176 to 182 s each on 8 vCPUs (AMD EPYC).", "RPBE stresses of the perfect crystal, for its lattice, in the DFT code (3 atoms): 6 s on 16 vCPUs (AMD EPYC).", "RPBE single point, with a search for lower electronic states, in the DFT code, 2 runs (96 atoms): 163 to 236 s each on 8 vCPUs (AMD EPYC).", "r²SCAN relaxation, 4 runs (252 atoms): 13 to 24 s each on one H200.", "r²SCAN relaxation, 6 runs (252 atoms): 307 to 525 s each on 16 vCPUs (AMD EPYC, Intel Xeon).", "r²SCAN single point, with a search for lower electronic states, in the DFT code, 8 runs (252 atoms): 58 to 113 s each on one H200.", "PBEsol single point, with a search for lower electronic states, in the DFT code (252 atoms): 35 s on one H100.", "PBEsol single point, with a search for lower electronic states, in the DFT code, 4 runs (252 atoms): 31 to 41 s each on one H200.", "RPBE single point, with a search for lower electronic states, in the DFT code, 5 runs (252 atoms): 30 to 51 s each on one H200."]}